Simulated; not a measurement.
{"formula": "Rh2In3", "space_group": "P-3m1", "property": "orbital make-up of the electronic states", "method": {"name": "r²SCAN, with Löwdin's projections of the states", "program": "our DFT code", "known_error": "In our tests on 61 crystals, our DFT code and VASP agreed within 0.05 eV on a centre and 1 point on a share nine times in ten, but another choice of orbitals often changes a share by 10 to 60% of itself, and typically moves a centre by 0.1 eV, or by 0.3 for an early metal's d and 0.7 for a metal's p."}, "notes": ["Our DFT code projects the states on free atoms' orbitals, made orthogonal by Löwdin's method, and our own script averages over energy, so counts and shares are approximate.", "A shell's centre is the mean energy of the middle 80% of its filled states, over all its element's atoms, and its marks are the means around their 10% and 90% points. Its count includes its share of the bonds, so a formally empty shell has one too.", "Energies are from the Fermi level, and states are counted down to −12 eV, or −17 for In 5s and In 5p. A shell may have gaps between its marks, so its centre is a mean and needn't be a level. Weight in a distant band can pull a mark far out, and the centre too.", "Densities of states are of both spins, and are converged to about 5%, except beside narrow peaks and in dips. Those at the Fermi level are averaged over about 0.1 eV, so beside a steep edge they take in its tail.", "The rest of the states lies in shells that aren't named, such as most elements' outer s, or in no orbital, as between the atoms. Most metals' empty p shells aren't projected on, so their neighbours' counts and shares take in part of that weight.", "These states are calculated without spin–orbit coupling, which would split In 5p."], "structure": {"cell": {"a": 4.487, "c": 5.496}, "sites": [["Rh", "2d", "1/3", "2/3", 0.1499], ["In", "1a", 0, 0, 0], ["In", "2d", "1/3", "2/3", 0.6465]], "relaxed_in": "r²SCAN", "starting_structure": "a calculated one from the Alexandria database"}, "values": {"filled_shells": {"Rh 4d": {"electrons_per_atom": 8.5, "centre_eV": -2.2, "lower_mark_eV": -4.1, "upper_mark_eV": -0.9}, "In 5s": {"electrons_per_atom": 1.0, "centre_eV": -6.16, "lower_mark_eV": -8.5, "upper_mark_eV": -3.2}, "In 5p": {"electrons_per_atom": 1.9, "centre_eV": -3.43, "lower_mark_eV": -7.2, "upper_mark_eV": -0.7}}, "states_at_the_fermi_level_per_eV_per_atom": 0.64, "mean_states_per_eV_per_atom_in_ranges_from_the_fermi_level": {"−1.5 to 0 eV": 0.88, "−0.3 to 0 eV": 0.68, "0 to 0.3 eV": 0.51, "0 to 1.5 eV": 0.32}, "shares_at_the_fermi_level_percent": {"Rh 4d": 49, "In 5p": 40, "In 5s": 6, "the rest": 6}, "states_at_the_fermi_level_per_eV_per_atom_of_its_element": {"Rh 4d": 0.78, "In 5s": 0.06, "In 5p": 0.43}}, "ground_state": {"method": "r²SCAN", "program": "our DFT code", "energy_above_hull_meV_per_atom": 19, "magnetic_order": "none"}, "notes_on_the_results": {"notes": ["Within 1.5 eV of the Fermi level the density of states, per eV and atom and averaged over about 0.1 eV, is highest (2.20) at the lower end of that range. Within 1.5 eV of the Fermi level it is lowest (0.22) at +1.05 eV."]}, "run_times": {"this_property": ["Our DFT code, r²SCAN single point with density of states (5 atoms, 567 k-points, 3,468-point k-mesh for the density of states): 23 s on 4 vCPUs (AMD EPYC)."]}}